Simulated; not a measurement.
{"formula": "CdAl4As4Se", "space_group": "R3m", "property": "self-trapping of a carrier as a small polaron", "of": {"carrier": "hole"}, "method": {"name": "r²SCAN supercell at one k-point, searched from several distortions in PBEsol, with the carrier's self-interaction avoided by taking its energy from an orbital of the distorted, neutral cell and its forces from a run with a twentieth of it", "program": "VASP 6.6.1, with our DFT code for the permittivities", "known_error": "In 34 cases in oxides and halides, of which only three were free holes, it agreed with measurement on whether a carrier traps itself."}, "notes": ["A starting distortion around a single atom was calculated for As and Se, and for no other element. A lower state may have been missed, since the starting structures covered three of the four sites of As.", "Only a few of the crystal's bonds and sites were distorted, so a trap elsewhere isn't ruled out.", "The remaining notes are on the crystal's structure and ground state.", "The gap in r²SCAN is typically 20 to 30% too narrow, by our tests."], "values": {"trapping_energy_eV": 0.0}, "structure": {"cell": {"a": 4.05, "c": 50.354}, "sites": [["Cd", "3a", 0, 0, 0], ["Al", "3a", 0, 0, 0.1964], ["Al", "3a", 0, 0, 0.4], ["Al", "3a", 0, 0, 0.5944], ["Al", "3a", 0, 0, 0.7982], ["As", "3a", 0, 0, 0.0512], ["As", "3a", 0, 0, 0.2455], ["As", "3a", 0, 0, 0.4491], ["As", "3a", 0, 0, 0.8473], ["Se", "3a", 0, 0, 0.642]], "relaxed_in": "r²SCAN", "starting_structure": "a calculated one, made by putting other elements into a structure from the Materials Project or the Crystallography Open Database and relaxing it with the learned potential PET-OMat"}, "ground_state": {"method": "r²SCAN", "program": "our DFT code", "energy_above_hull_meV_per_atom": 11, "magnetic_order": "none"}, "notes_on_the_results": {"notes": ["The supercell has 70 atoms, and its images lie 10.7 Å apart. In that cell, at one mean-value k-point, away from Γ, VASP relaxed five starting distortions with PBEsol, in which none bound the hole, and then the likeliest of them with r²SCAN. In r²SCAN, at that k-point, the undistorted cell's highest filled orbital is 75% on As, 14% on Se and 8% on Al, counting only what lies within spheres about the atoms.", "No self-trapped hole was found. From the likeliest starting structure it spread too far to count as localised in both functionals, even when the forces that it exerts on the atoms were artificially increased. So the trapping energy is given as 0. A large polaron, wider than the cell, isn't ruled out."]}, "run_times": {"this_property": ["Our DFT code, r²SCAN single point (10 atoms, 49 k-points): 10 s on 4 vCPUs (AMD EPYC).", "Our DFT code, r²SCAN DFPT Γ-point phonons, permittivity and Born charges with their ground state (10 atoms, 100 k-points, 675-point k-mesh for the density and further k-points of its own for the field's response): 54 s on 16 vCPUs (AMD EPYC).", "pydefect, finite-size charge corrections: 2 s on 4 vCPUs (Intel Xeon)."]}}